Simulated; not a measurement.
{"formula": "Ag2TiTe3", "space_group": "C2/m", "property": "band gap under pressure", "method": {"name": "r²SCAN+rVV10, from cells of slightly less and more volume with the shape and atoms relaxed, at 0 K", "program": "dft", "known_error": "In our tests of r²SCAN on nine mostly stiff crystals without moments, the gap's dE/d ln V was on average 1.0 eV from the measured one and its dE/dP 7 meV per GPa, though a soft crystal's error per GPa can be many times that."}, "notes": ["The slopes leave out spin–orbit coupling, which can change them.", "The remaining notes are on the crystal's structure and ground state.", "r²SCAN+rVV10 puts Cu's and Ag's filled d levels too high, so such a compound's gap is typically 0.6 to 1.1 eV too narrow, and can close."], "caution": "Some of these results are doubtful; see the notes after them.", "structure": {"cell": {"a": 20.649, "b": 4.11, "c": 7.399, "beta": 90.65}, "sites": [["Ag", "4i", 0.0352, 0, 0.1626], ["Ag", "4i", 0.2924, 0, 0.5467], ["Ti", "4i", 0.3526, 0, 0.9293], ["Te", "4i", 0.1026, 0, 0.8431], ["Te", "4i", 0.2409, 0, 0.191], ["Te", "4i", 0.4216, 0, 0.6256]], "relaxed_in": "r²SCAN+rVV10", "starting_structure": "a calculated one, made by putting other elements into a structure from the Materials Project or the Crystallography Open Database and relaxing it with the learned potential PET-OMat"}, "values": {"gap_slope_with_pressure_meV_per_GPa": -36.6, "gap_slope_with_log_volume_eV": 1.51, "least_direct_gap_slope_with_log_volume_eV": 0.85, "hydrostatic_bulk_modulus_GPa": 41.1}, "ground_state": {"method": "r²SCAN+rVV10", "program": "dft", "energy_above_hull_meV_per_atom": 42, "band_gap_eV": 0.18, "band_gap_with_spin_orbit_eV": 0.17, "magnetic_order": "none"}, "notes_on_the_results": {"notes": ["With 1% less and more volume (steps of 0.01 in ln V), and the shape and atoms relaxed, the pressure changes by +0.42 and −0.40 GPa, which is a bulk modulus of 41.1 GPa. Each 1% of volume changes a by 0.29%, b by 0.28% and c by 0.43%, and the angles too.", "The r²SCAN+rVV10 gap changes by −15 meV when squeezed and by +15 meV when stretched, so dE/d ln V is 1.51 eV and dE/dP is −36.6 meV per GPa.", "The least direct gap changes by −8 meV when squeezed and by +9 meV when stretched, so its dE/d ln V is 0.85 eV and its dE/dP is −20.7 meV per GPa.", "A slope of under 1 eV in the volume is within the method's error, so even its sign is unsure."]}, "run_times": {"this_property": ["r²SCAN+rVV10 relaxation in a fixed cell, 7 runs (12 atoms, 135 k-points): from 12 s (1 step) to 27 s (5 steps) on 16 vCPUs (AMD EPYC), summing to 2.4 min.", "r²SCAN+rVV10 single point with band energies, 3 runs (12 atoms, 80 k-points, bands at 137 k-points): 16 to 24 s each on 16 vCPUs (AMD EPYC), summing to 56 s.", "Together these used 54 vCPU-minutes."]}}